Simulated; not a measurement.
{"series": "Core levels after adsorption of SiH4 on monoclinic HfO₂(-111)", "what_changes": "how the surface is ended", "about": "These values are gathered from the members' own records, and the series may have further members that aren't given here. A pair of members is compared in the methods that have both. The methods disagree on it if two put it in opposite orders, each by more than any stated margin, and it's otherwise too close to tell if one is within that margin. Signs are counted likewise. A percentage is null where the mean size is within the margin. Agreement between methods doesn't show that they're right.", "quantities": [{"quantity": "Si 2p3/2 binding energy from the clean face's vacuum level, in eV", "methods_and_checks": ["Plane-wave PAW DFT in VASP 6.6.1, as the difference of total energies with and without a core hole, corrected on a surface for the hole's periodic images. Each functional takes the same structure, which r²SCAN+rVV10 in our DFT code relaxed, mostly from a learned potential's proposal. Each element's binding energies are tied to one measured line, so the functionals' agreement on their size shows little, and it's their changes between members that test them. The runs have a frozen core, and on our test molecules r²SCAN's 2p shifts of Al, Si, P and S were on average 6 to 7% larger than all-electron PySCF's, by up to 0.6 eV, and some metals' were off by as large a share or more. A small shift whose initial- and final-state parts nearly cancel can be off by a larger one. A member with unlike atoms of an element gives the sort that its note names. Unless the quantity names an element, that atom can be of another element from one member to the next, as the one that binds comes first. Outside metals each face has its own zero, its vacuum level, so a change of binding energy between faces includes that of their potentials, and spectra wouldn't show it as it stands. Members can differ in their site and coverage, and their own records have the known errors."], "members": [{"member": "bare monoclinic HfO₂(-111)", "note": "2p3/2 of Si in SiH4, bonded to 4 H, and to O of the surface; its sort is unchecked against measurements", "r²SCAN": 105.77, "HSE06": 105.84, "PBEsol": 105.68}, {"member": "hydroxylated monoclinic HfO₂(-111), with 2.3 terminal OH and 2.3 bridging OH per nm²", "note": "2p3/2 of Si in SiH4, bonded to 4 H, and to O of the surface; its sort is unchecked against measurements", "r²SCAN": 105.97, "HSE06": 106.06, "PBEsol": 105.87}], "agreement": {"margin": 0.1, "all methods": {"on_each_member's_sign": {"agree": 2, "disagree": 0}, "on_each_pair's_order": {"agree": 1, "disagree": 0}}, "HSE06 against r²SCAN": {"on_each_member's_sign": {"agree": 2, "disagree": 0}, "on_each_pair's_order": {"agree": 1, "disagree": 0}, "mean_difference": 0.08, "mean_absolute_difference_as_percent_of_the_mean_size": 0.1, "mean_absolute_difference_in_changes_between_members_as_percent_of_their_mean_size": 10.0}, "PBEsol against r²SCAN": {"on_each_member's_sign": {"agree": 2, "disagree": 0}, "on_each_pair's_order": {"agree": 1, "disagree": 0}, "mean_difference": -0.095, "mean_absolute_difference_as_percent_of_the_mean_size": 0.1, "mean_absolute_difference_in_changes_between_members_as_percent_of_their_mean_size": 5.0}}}, {"quantity": "shift from free SiH4's Si bonded to 4 H, in eV", "methods_and_checks": ["Plane-wave PAW DFT in VASP 6.6.1, as the difference of total energies with and without a core hole, corrected on a surface for the hole's periodic images. Each functional takes the same structure, which r²SCAN+rVV10 in our DFT code relaxed, mostly from a learned potential's proposal. Each element's binding energies are tied to one measured line, so the functionals' agreement on their size shows little, and it's their changes between members that test them. The runs have a frozen core, and on our test molecules r²SCAN's 2p shifts of Al, Si, P and S were on average 6 to 7% larger than all-electron PySCF's, by up to 0.6 eV, and some metals' were off by as large a share or more. A small shift whose initial- and final-state parts nearly cancel can be off by a larger one. A member with unlike atoms of an element gives the sort that its note names. Unless the quantity names an element, that atom can be of another element from one member to the next, as the one that binds comes first. Outside metals each face has its own zero, its vacuum level, so a change of binding energy between faces includes that of their potentials, and spectra wouldn't show it as it stands. Members can differ in their site and coverage, and their own records have the known errors."], "members": [{"member": "bare monoclinic HfO₂(-111)", "note": "2p3/2 of Si in SiH4, bonded to 4 H, and to O of the surface; counted from free SiH4's Si bonded to 4 H; its sort is unchecked against measurements", "r²SCAN": -1.33, "HSE06": -1.26, "PBEsol": -1.42}, {"member": "hydroxylated monoclinic HfO₂(-111), with 2.3 terminal OH and 2.3 bridging OH per nm²", "note": "2p3/2 of Si in SiH4, bonded to 4 H, and to O of the surface; counted from free SiH4's Si bonded to 4 H; its sort is unchecked against measurements", "r²SCAN": -1.13, "HSE06": -1.04, "PBEsol": -1.23}], "agreement": {"margin": 0.1, "all methods": {"on_each_member's_sign": {"agree": 2, "disagree": 0}, "on_each_pair's_order": {"agree": 1, "disagree": 0}}, "HSE06 against r²SCAN": {"on_each_member's_sign": {"agree": 2, "disagree": 0}, "on_each_pair's_order": {"agree": 1, "disagree": 0}, "mean_difference": 0.08, "mean_absolute_difference_as_percent_of_the_mean_size": 6.5, "mean_absolute_difference_in_changes_between_members_as_percent_of_their_mean_size": 10.0}, "PBEsol against r²SCAN": {"on_each_member's_sign": {"agree": 2, "disagree": 0}, "on_each_pair's_order": {"agree": 1, "disagree": 0}, "mean_difference": -0.095, "mean_absolute_difference_as_percent_of_the_mean_size": 7.7, "mean_absolute_difference_in_changes_between_members_as_percent_of_their_mean_size": 5.0}}}, {"quantity": "shift from the substrate's own line, of a surface atom that the species has changed, in eV", "methods_and_checks": ["Plane-wave PAW DFT in VASP 6.6.1, as the difference of total energies with and without a core hole, corrected on a surface for the hole's periodic images. Each functional takes the same structure, which r²SCAN+rVV10 in our DFT code relaxed, mostly from a learned potential's proposal. Each element's binding energies are tied to one measured line, so the functionals' agreement on their size shows little, and it's their changes between members that test them. The runs have a frozen core, and on our test molecules r²SCAN's 2p shifts of Al, Si, P and S were on average 6 to 7% larger than all-electron PySCF's, by up to 0.6 eV, and some metals' were off by as large a share or more. A small shift whose initial- and final-state parts nearly cancel can be off by a larger one. A member with unlike atoms of an element gives the sort that its note names. Unless the quantity names an element, that atom can be of another element from one member to the next, as the one that binds comes first. Outside metals each face has its own zero, its vacuum level, so a change of binding energy between faces includes that of their potentials, and spectra wouldn't show it as it stands. Members can differ in their site and coverage, and their own records have the known errors."], "members": [{"member": "bare monoclinic HfO₂(-111)", "note": "1s of surface O bonded to 2 Hf, and to Si of the species; its sort is unchecked against measurements", "r²SCAN": -0.12, "HSE06": -0.14, "PBEsol": -0.13}, {"member": "hydroxylated monoclinic HfO₂(-111), with 2.3 terminal OH and 2.3 bridging OH per nm²", "note": "1s of surface O bonded to 3 Hf, and to Si of the species; its sort is unchecked against measurements", "r²SCAN": 0.94, "HSE06": 0.94, "PBEsol": 0.86}], "agreement": {"margin": 0.1, "all methods": {"on_each_member's_sign": {"agree": 2, "disagree": 0}, "on_each_pair's_order": {"agree": 1, "disagree": 0}}, "HSE06 against r²SCAN": {"on_each_member's_sign": {"agree": 2, "disagree": 0}, "on_each_pair's_order": {"agree": 1, "disagree": 0}, "mean_difference": -0.01, "mean_absolute_difference_as_percent_of_the_mean_size": 1.9, "mean_absolute_difference_in_changes_between_members_as_percent_of_their_mean_size": 1.9}, "PBEsol against r²SCAN": {"on_each_member's_sign": {"agree": 2, "disagree": 0}, "on_each_pair's_order": {"agree": 1, "disagree": 0}, "mean_difference": -0.045, "mean_absolute_difference_as_percent_of_the_mean_size": 8.5, "mean_absolute_difference_in_changes_between_members_as_percent_of_their_mean_size": 6.6}}}]}